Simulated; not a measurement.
{"formula": "CsBa2US5", "space_group": "Immm", "property": "orbital make-up of the electronic states", "method": {"name": "r²SCAN+rVV10, with Löwdin's projections of the states", "program": "our DFT code", "known_error": "In our tests on 61 crystals, our DFT code and VASP agreed within 0.05 eV on a centre and 1 point on a share nine times in ten, but another choice of orbitals often changes a share by 10 to 60% of itself, and typically moves a centre by 0.1 eV, or by 0.3 for an early metal's d and 0.7 for a metal's p."}, "notes": ["Our DFT code projects the states on free atoms' orbitals, made orthogonal by Löwdin's method, and our own script averages over energy, so counts and shares are approximate.", "A shell's centre is the mean energy of the middle 80% of its filled states, over all its element's atoms, and its marks are the means around their 10% and 90% points. Its count includes its share of the bonds, so a formally empty shell has one too.", "Energies are from the valence-band top, and states are counted down to −12 eV, or −17 for Cs 5p, Ba 5p, U 6d and S 3p. A shell may have gaps between its marks, so its centre is a mean and needn't be a level. Weight in a distant band can pull a mark far out, and the centre too.", "In reality the 5f states of U are much changed by spin–orbit coupling and by correlation, which are left out, so their figures are only a rough guide.", "The shares of the highest filled and the lowest empty state are means over any states that are degenerate with them. Those within 0.3 eV can differ, since a flatter band nearby can outweigh that state.", "The rest of the states lies in shells that aren't named, such as most elements' outer s, or in no orbital, as between the atoms. Most metals' empty p shells aren't projected on, so their neighbours' counts and shares take in part of that weight.", "The empty d shell of Ba is projected on for the shares, and not for the counts.", "The empty d shell of Cs isn't projected on, so the other atoms' shares take in part of that weight.", "The d shells of Ba and U are wide enough to take in part of the neighbours' states, so their weight in the filled states can be too high.", "These states are calculated without spin–orbit coupling, which would split Ba 5p and Cs 5p.", "The remaining notes are on the crystal's structure and ground state.", "A partly filled 5f shell has several states in r²SCAN, and a calculation can end in one that is up to 0.1 eV per atom above the lowest, with another gap and another ranking of the magnetic orders.", "The ground state's moments on uranium are the spins alone, without the orbital moments that spin–orbit coupling brings. The real moments on uranium, and their order, may be quite different, or they may vanish.", "r²SCAN puts the filled 5f levels of uranium too high and the empty ones too low, so the real gap may be much wider than r²SCAN's.", "With spin–orbit coupling a gap in r²SCAN+rVV10 is usually too narrow, so it needn't be nearer the real one than the gap without.", "r²SCAN+rVV10 can choose the wrong magnetic order, or give one to a crystal that really has none."], "values": {"filled_shells": {"Cs 5p": {"electrons_per_atom": 6.0, "centre_eV": -7.88, "lower_mark_eV": -8.0, "upper_mark_eV": -7.8}, "Ba 5p": {"electrons_per_atom": 6.0, "centre_eV": -12.36, "lower_mark_eV": -12.9, "upper_mark_eV": -11.0}, "U 6d": {"electrons_per_atom": 2.8, "centre_eV": null, "lower_mark_eV": null, "upper_mark_eV": -2.0}, "U 5f": {"electrons_per_atom": 2.8, "centre_eV": -0.93, "lower_mark_eV": -2.1, "upper_mark_eV": 0.0}, "S 3p": {"electrons_per_atom": 4.9, "centre_eV": -1.76, "lower_mark_eV": -3.0, "upper_mark_eV": -0.8}}, "shares_within_0.3_eV_of_the_valence_band_top_percent": {"U 5f": 74, "S 3p": 25, "Ba 5d": 1, "the rest": 1}, "shares_within_0.3_eV_of_the_conduction_band_bottom_percent": {"U 5f": 77, "S 3p": 12, "Ba 5d": 6, "U 6d": 1, "the rest": 4}, "shares_of_the_highest_filled_state_percent": {"U 5f": 99, "S 3p": 1}, "shares_of_the_lowest_empty_state_percent": {"U 5f": 77, "Ba 5d": 12, "S 3p": 7, "the rest": 4}}, "structure": {"cell": {"a": 5.156, "b": 7.7, "c": 14.677}, "sites": [["Cs", "2a", 0, 0, 0], ["Ba", "4j", 0.5, 0, 0.2865], ["U", "2c", 0.5, 0.5, 0], ["S", "2d", 0.5, 0, 0.5], ["S", "8l", 0, 0.2281, 0.3684]], "relaxed_in": "r²SCAN+rVV10", "starting_structure": "a calculated one from the Alexandria database"}, "ground_state": {"method": "r²SCAN+rVV10", "program": "our DFT code", "energy_above_hull_meV_per_atom": 0, "magnetic_order": "antiferromagnetic"}, "notes_on_the_results": {"notes": ["Part of U 6d lies far down, among the s bands, which pull its lower mark down to −12.0 eV, and can pull its centre too, which comes out at −4.56 eV, so neither is given as a value.", "The highest energy at which Cs 5p holds most of the states is −7.74 eV, and the next band begins 3.40 eV above that. The highest energy at which Ba 5p holds most of the states is −12.24 eV, with no empty range between that and the next filled states."]}, "run_times": {"this_property": ["Our DFT code, r²SCAN+rVV10 single point with density of states, 2 runs (18 atoms, 48 k-points, 448-point k-mesh for the density of states, spin-polarised): 2.0 to 2.3 min each on 16 vCPUs (Intel Xeon).", "Of these, the runs added for the analysis of the shells (methods run: r²SCAN+rVV10) used 37 vCPU-minutes.", "Of these, the runs added for the analysis of the band edges (methods run: r²SCAN+rVV10) used 33 vCPU-minutes.", "A calculation may also rest on runs that weren't added for it."]}}